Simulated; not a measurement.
{"what": "The passage of one V atom through monolayer 1H-MoS₂ with one S vacancy in the upper face.", "series": ["Metals through monolayer 1H-MoS₂ with one S vacancy in the upper face (the metal changes)", "V through openings in monolayer 1H-MoS₂ (the opening changes)", "V through sheets with one chalcogen vacancy in the upper face (the sheet changes)"], "method": "Plane-wave PAW DFT in our DFT code, with a smooth cutoff about 450 eV, Gaussian smearing of 0.01 eV, a dipole correction and a search for lower electronic states at each minimum and top. Structures, and every value that names no other method, are from r²SCAN+rVV10 on Γ alone, at its own lattice constant. The values of HSE06+rVV10, rev-vdW-DF2, RPBE are single points at those structures, and not their own minima or saddles. HSE06's rVV10 has our DFT code's own fitted damping. RPBE has no dispersion. Each value under energies includes the change that r²SCAN+rVV10 gave on a Γ-centred 3×3 k-mesh. The periodic cell is neutral, with one guest, and the sheet free-standing, with no substrate, metal film or field. Energies are static, with no zero-point or thermal terms, and with collinear spin and no spin–orbit coupling.", "search": "The learned potential PET-MAD-S 1.6 proposed the structures: it dropped the atom on up to ten spots of each face (or of one, where they're alike) and put it at 16 random places in the sheet, all within 2.4 Å of the defect's middle, and relaxed 12 ways through, of which 3 had their minima relaxed in DFT. The minima and tops given here were then relaxed in r²SCAN+rVV10, with every atom free and the cell fixed, the tops by a climbing elastic band. The atom was also dropped into the widest channel in r²SCAN+rVV10 itself. The path is the lowest over all those hops, which may be joined through copies by symmetry. Hops that looked far lower than the highest weren't climbed. No path was tried on which the atom stays behind in place of one of the sheet's, so a lower route may exist.", "lab_check": "The barriers are unchecked, as we found no measured one for a metal's passage through a known opening. Against related measurements, mostly on supported sheets or bulk crystals, r²SCAN+rVV10 missed two of our marks. Taking a top under the free atom's energy plus 0.3 eV as passable, it gave 4 of 5 reported outcomes (3 of them inferred with DFT's help), but not the only one that was blocked, Au at bilayer silica. For K on graphene it gave a binding 46% (0.46 eV) stronger, and a height just over 7% lower, than those on graphite, against marks of 25% and 7%. It met our marks on 6 bond lengths in graphene's holes (1.2% off on average; 4 are EXAFS fits of N-doped carbon powders) and on adatoms' sites and magnetism (5 of 6 right, but not Co's site).", "known_errors": "The search can miss a lower path or minimum. A second one, with other random starts and twice the effort, moved 5 of 58 random cases' barriers by over 0.1 eV: one down by 0.4 eV (53%), and four up by 8 to 14%. Another learned potential led DFT to a barrier over 0.1 eV lower in 2 of 27 (by 4 to 5%), and to such a deeper minimum in 1 of 28 (by 7% of its binding). Cells about twice as large moved 10 barriers by 0.05 eV on average (1.5% of their mean, but 45% of the smallest), and their binding energies by up to 7%, though the cases that depend most on the k-mesh weren't among them. In 4 cases VASP, on the same structures, differed by up to 0.02 eV in the barrier (at most 8%) and up to 0.13 eV in the binding energy (29% of that one).", "definitions": "A minimum counts if the guest has pulled none of the sheet's atoms from its place and lies within 3.2 Å of the defect's axis, or else only where no other was found. A landing is the lowest such one that an atom dropped from that side relaxed into, which can lie within the sheet, or at which the proposed paths stopped at over 2.1 Å from the middle on that side, if the way from there has the same top. A barrier is the path's top over that landing, so it leaves out the energy to get away again afterwards. The binding energy is the free atom's and the empty sheet's, less that of the deepest minimum that counts, which needn't lie on the path. A height is over the sheet's middle plane, as that lies about the atom. The solid metal is bcc V.", "empty_sheet": {"cell": "Mo27S53", "unstrained_lattice_constant_A": 3.172, "faces_are_alike": false, "widest_straight_channel_radius_to_the_nuclei_A": 1.76, "cell_moment_muB": {"r²SCAN+rVV10": 0.0, "HSE06+rVV10": 0.0, "rev-vdW-DF2": 0.0, "RPBE": 0.0}, "highest_filled_and_lowest_empty_level_from_the_upper_vacuum_eV": {"r²SCAN+rVV10": [-6.08, -4.83], "HSE06+rVV10": [-6.37, -4.65]}, "about": "This is the lowest form that was found from starts near the plain cut. One whose atoms have hopped to other sites could be lower.", "largest_move_as_the_opening_relaxed_A": 0.1}, "free_atom_moment_muB": {"r²SCAN+rVV10": 5.0, "HSE06+rVV10": 5.0, "rev-vdW-DF2": 5.0, "RPBE": 5.0}, "energies": {"barrier_from_above_eV": {"r²SCAN+rVV10": 3.45, "HSE06+rVV10": 3.72, "rev-vdW-DF2": 3.1, "RPBE": 3.4}, "barrier_from_below_eV": {"r²SCAN+rVV10": 2.06, "HSE06+rVV10": 2.3, "rev-vdW-DF2": 1.57, "RPBE": 1.98}, "binding_energy_eV": {"r²SCAN+rVV10": 4.15, "HSE06+rVV10": 4.08, "rev-vdW-DF2": 4.34, "RPBE": 3.63}, "top_over_the_free_atom_eV": {"r²SCAN+rVV10": -0.7, "HSE06+rVV10": -0.37, "rev-vdW-DF2": -1.25, "RPBE": -0.23}, "deepest_minimum_over_the_solid_metal_eV": {"r²SCAN+rVV10": 0.76}, "top_over_the_solid_metal_eV": {"r²SCAN+rVV10": 4.21}, "deepest_minimum_over_an_adatom_on_the_perfect_sheet_eV": {"r²SCAN+rVV10": -1.71, "HSE06+rVV10": -2.07, "rev-vdW-DF2": -1.69, "RPBE": -1.61}, "top_over_an_adatom_on_the_perfect_sheet_eV": {"r²SCAN+rVV10": 1.74, "HSE06+rVV10": 1.64, "rev-vdW-DF2": 1.41, "RPBE": 1.79}}, "agreement": {"barrier_from_above": "The 4 functionals span 0.62 eV (18% of r²SCAN+rVV10's value), and agree on the sign.", "binding_energy": "The 4 functionals span 0.71 eV (17% of r²SCAN+rVV10's value), and agree on the sign.", "top_over_the_free_atom": "The 4 functionals span 1.02 eV (146% of r²SCAN+rVV10's value), and agree on the sign."}, "rates": {"about": "log₁₀ of the passages a second of an atom at the upper landing, by Arrhenius's law with an assumed, and not calculated, attempt frequency of 10¹³ per second. It leaves out getting away on the far side, and the atom's leaving by easier ways.", "at_100_C": {"r²SCAN+rVV10": -33.6, "HSE06+rVV10": -37.2, "rev-vdW-DF2": -28.9, "RPBE": -32.9, "spread_in_decades": 8.4}, "at_400_C": {"r²SCAN+rVV10": -12.8, "HSE06+rVV10": -14.9, "rev-vdW-DF2": -10.2, "RPBE": -12.5, "spread_in_decades": 4.6}}, "landing_from_above": {"height_A": 1.92, "nearest_neighbours_A": {"Mo": [2.57, 2.57, 2.92], "S": [2.61, 2.61]}, "guest_hirshfeld_moment_muB": 1.86, "guest_bader_charge_e": 0.96, "largest_move_of_a_sheet_atom_A": 0.14, "cell_moment_muB": {"r²SCAN+rVV10": 1.0, "HSE06+rVV10": 1.0, "rev-vdW-DF2": 1.0, "RPBE": 1.0}, "highest_filled_and_lowest_empty_level_from_the_upper_vacuum_eV": {"r²SCAN+rVV10": [-5.4, -4.38], "HSE06+rVV10": [-5.77, -4.06]}}, "landing_from_below": {"height_A": -2.92, "nearest_neighbours_A": {"S": [2.34, 2.34, 2.35], "Mo": [2.9]}, "guest_hirshfeld_moment_muB": 3.05, "guest_bader_charge_e": 1.11, "largest_move_of_a_sheet_atom_A": 0.15, "cell_moment_muB": {"r²SCAN+rVV10": 5.0, "HSE06+rVV10": 3.0, "rev-vdW-DF2": 5.0, "RPBE": 5.0}, "highest_filled_and_lowest_empty_level_from_the_upper_vacuum_eV": {"r²SCAN+rVV10": [-5.22, -4.76], "HSE06+rVV10": [-5.41, -4.55]}}, "top_of_the_path": {"height_A": -0.3, "nearest_neighbours_A": {"S": [2.28, 2.31, 2.35, 2.37, 2.45], "Mo": [2.29, 2.29, 2.35]}, "guest_hirshfeld_moment_muB": 0.19, "guest_bader_charge_e": 1.13, "sheet_bonds_opened": ["Mo–S from 2.39 to 3.35 Å"], "largest_move_of_a_sheet_atom_A": 0.61, "cell_moment_muB": {"r²SCAN+rVV10": 1.0, "HSE06+rVV10": 1.0, "rev-vdW-DF2": 1.0, "RPBE": 1.0}, "highest_filled_and_lowest_empty_level_from_the_upper_vacuum_eV": {"r²SCAN+rVV10": [-5.84, -5.17], "HSE06+rVV10": [-6.21, -4.94]}, "energy_of_bending_the_sheet_alone_eV": 5.35}, "path": {"about": "From above to below, in r²SCAN+rVV10, without the finer mesh. Energies count from the landing from above, and the images' include the smearing's entropy.", "steps": [{"minimum_eV": 0.0, "height_A": 1.92, "nearest_neighbours_A": {"Mo": [2.57, 2.57, 2.92], "S": [2.61, 2.61]}}, {"hop": "climbed", "top_eV": 3.0, "images_height_A": [1.92, 1.63, 1.12, 0.69, 0.26, 0.03], "images_eV": [0.0, 0.5, 1.33, 2.4, 3.0, 2.64], "images_cell_moment_muB": [1.0, 1.0, 1.0, 1.0, 1.0, 1.0]}, {"minimum_eV": 2.64, "height_A": 0.03, "nearest_neighbours_A": {"Mo": [2.28, 2.28, 2.3], "S": [2.33, 2.35, 2.35, 2.42, 2.42]}}, {"hop": "climbed", "top_eV": 3.41, "images_height_A": [0.03, -0.09, -0.3, -0.49, -0.83, -0.99], "images_eV": [2.64, 2.88, 3.41, 3.24, 2.81, 2.68], "images_cell_moment_muB": [1.0, 1.0, 1.0, 1.0, 1.0, 1.0]}, {"minimum_eV": 2.68, "height_A": -0.99, "nearest_neighbours_A": {"S": [2.19, 2.24, 2.34, 2.5, 2.73], "Mo": [2.34, 2.6, 2.83, 3.26]}}, {"hop": "climbed", "top_eV": 2.81, "images_height_A": [-0.99, -1.06, -1.43, -1.98, -1.57], "images_eV": [2.68, 2.53, 2.81, 2.22, 1.77], "images_cell_moment_muB": [1.0, 1.0, 1.0, 1.0, 1.0], "its_dips_relaxed": [{"minimum_eV": 2.53, "height_A": -1.05, "nearest_neighbours_A": {"S": [2.17, 2.27, 2.29, 2.34], "Mo": [2.32, 2.82, 3.0, 3.16]}}]}, {"minimum_eV": 1.77, "height_A": -1.57, "nearest_neighbours_A": {"Mo": [2.2, 3.1, 3.1], "S": [2.2, 2.2, 2.31]}}, {"hop": "climbed", "top_eV": 2.12, "images_height_A": [-1.57, -1.72, -2.2, -2.64, -2.92], "images_eV": [1.77, 1.83, 2.12, 1.71, 1.38], "images_cell_moment_muB": [1.0, 1.0, 1.0, 3.0, 5.0]}, {"minimum_eV": 1.38, "height_A": -2.92, "nearest_neighbours_A": {"S": [2.34, 2.34, 2.35], "Mo": [2.9]}}], "crosses_this_far_from_the_axis_A": 1.7, "higher_paths_tops_eV": [4.13, 4.15]}, "structures": {"about": "Cartesian positions in Å, from r²SCAN+rVV10, of the guest and of 24 of the sheet's atoms about its way.", "cell": [[14.276, 8.242, 0.0], [-14.276, 8.242, 0.0], [0.0, 0.0, 17.0]], "empty": ["Mo 3.14 -1.81 -0.03", "Mo 1.53 0.89 -0.08", "S 3.08 0.00 1.52", "S 3.16 0.02 -1.60", "Mo -1.53 0.89 -0.08", "S 0.00 0.00 -1.65", "S -1.54 2.67 1.52", "S -1.60 2.73 -1.60", "Mo 0.00 3.63 -0.03", "S 1.54 2.66 1.52", "S 1.60 2.73 -1.60", "Mo -1.58 -4.56 0.00", "Mo -3.14 -1.81 -0.03", "S -1.54 -2.66 1.52", "S -1.56 -2.75 -1.60", "Mo 1.58 -4.56 0.00", "Mo 0.00 -1.77 -0.08", "S 1.54 -2.66 1.52", "S 1.56 -2.75 -1.60", "S -4.72 -2.73 1.55", "S -4.76 -2.75 -1.55", "Mo -4.74 0.92 0.00", "S -3.08 0.00 1.52", "S -3.16 0.02 -1.60"], "landing_from_above": ["V -0.44 -0.25 1.78", "Mo 3.17 -1.82 -0.04", "Mo 1.52 0.88 -0.08", "S 3.07 -0.01 1.53", "S 3.18 0.01 -1.58", "Mo -1.60 0.90 -0.20", "S 0.00 0.00 -1.73", "S -1.52 2.64 1.48", "S -1.58 2.82 -1.65", "Mo 0.01 3.66 -0.04", "S 1.52 2.66 1.53", "S 1.59 2.75 -1.58", "Mo -1.58 -4.55 0.00", "Mo -3.17 -1.83 -0.06", "S -1.53 -2.61 1.52", "S -1.64 -2.79 -1.65", "Mo 1.58 -4.56 -0.01", "Mo -0.02 -1.83 -0.20", "S 1.53 -2.64 1.48", "S 1.65 -2.78 -1.65", "S -4.73 -2.73 1.55", "S -4.80 -2.77 -1.56", "Mo -4.73 0.91 0.00", "S -3.03 -0.02 1.52", "S -3.24 -0.03 -1.65"], "landing_from_below": ["V 0.00 -1.88 -3.03", "Mo 3.17 -1.80 -0.04", "Mo 1.56 0.91 -0.10", "S 3.08 0.00 1.52", "S 3.20 0.03 -1.60", "Mo -1.56 0.92 -0.10", "S 0.00 0.01 -1.63", "S -1.53 2.67 1.53", "S -1.61 2.76 -1.60", "Mo 0.00 3.63 -0.03", "S 1.53 2.67 1.53", "S 1.61 2.75 -1.60", "Mo -1.58 -4.58 -0.03", "Mo -3.17 -1.80 -0.04", "S -1.54 -2.67 1.48", "S -1.68 -2.79 -1.68", "Mo 1.58 -4.58 -0.03", "Mo 0.00 -1.84 -0.13", "S 1.55 -2.67 1.48", "S 1.68 -2.79 -1.68", "S -4.73 -2.72 1.55", "S -4.80 -2.75 -1.55", "Mo -4.75 0.92 0.01", "S -3.08 0.01 1.51", "S -3.20 0.02 -1.60"], "top_of_the_path": ["V -1.55 -1.08 -0.44", "Mo 3.32 -1.87 0.08", "Mo 1.59 0.90 -0.04", "S 3.13 0.00 1.59", "S 3.24 -0.02 -1.51", "Mo -1.55 1.26 -0.24", "S 0.06 0.03 -1.68", "S -1.55 2.80 1.52", "S -1.57 2.98 -1.77", "Mo 0.02 3.71 -0.05", "S 1.52 2.69 1.54", "S 1.63 2.75 -1.58", "Mo -1.61 -4.57 -0.07", "Mo -3.58 -2.09 -0.16", "S -1.52 -2.61 1.34", "S -1.91 -2.87 -1.81", "Mo 1.63 -4.56 0.05", "Mo 0.57 -1.72 0.14", "S 1.81 -2.81 1.78", "S 1.74 -2.76 -1.54", "S -4.92 -2.84 1.60", "S -5.09 -2.91 -1.70", "Mo -4.75 0.90 -0.09", "S -2.99 -0.06 1.26", "S -3.22 0.00 -1.74"]}, "run_times": ["relaxation with r²SCAN+rVV10 in our DFT code (3 atoms): 6 s on 8 vCPUs (AMD EPYC).", "starting structures, relaxed by the learned potential PET-MAD-S 1.6 (80 atoms): 50 s on 4 vCPUs (AMD EPYC).", "r²SCAN+rVV10 relaxations in our DFT code, with searches for lower electronic states, 30 runs (80 to 81 atoms): 90 to 1,086 s each on 16 vCPUs (AMD EPYC, Intel Xeon).", "a search for resting places and paths, by the learned potential PET-MAD-S 1.6 (81 atoms): 1,220 s on 8 vCPUs (Intel Xeon).", "r²SCAN+rVV10 climbing elastic band in our DFT code, with a search for lower electronic states at its top, 9 runs (81 atoms): 1,082 to 3,167 s each on 16 vCPUs (AMD EPYC, Intel Xeon).", "single points in our DFT code, with searches for lower electronic states, by r²SCAN+rVV10, rev-vdW-DF2, RPBE, 5 runs (1 to 81 atoms): 73 to 1,112 s each on 16 vCPUs (AMD EPYC, Intel Xeon).", "HSE06+rVV10 single point in our DFT code, started from r²SCAN+rVV10's, with searches for lower electronic states, 5 runs (1 to 81 atoms): 24 to 77 s each on one H200.", "single points in our DFT code, with searches for lower electronic states, by r²SCAN+rVV10 (80 atoms): 408 s on 16 vCPUs (AMD EPYC).", "r²SCAN+rVV10 relaxation of the solid metal in our DFT code (1 atoms): 11 s on 8 vCPUs (AMD EPYC)."]}